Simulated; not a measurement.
{"formula": "Ni5Ir", "space_group": "P-62m", "property": "electric field gradients and quadrupole couplings", "method": {"name": "r²SCAN", "program": "our DFT code", "known_error": "In our tests on 74 crystals, none a known magnet or with a U, 83 quadrupole couplings lay typically 10% from the measured ones, but small ones can be far off, and in four salts with nearly degenerate d orbitals Fe's Mössbauer splittings were mostly 1.6 to 3 times too large."}, "notes": ["The gradients are for atoms at rest. Vzz is the tensor's principal value of largest size. A coupling is the size of eQVzz/h, for the isotope's tabulated quadrupole moment Q (Stone, IAEA, INDC(NDS)-0833, 2021). A site's number counts its element's sites in the structure's order. The gradients are calculated with harder PAW data than usual, which can change the gradients at elements other than Ir by about a tenth.", "Spin–orbit coupling is left out, which can move the gradients at and beside Ir. In our tests it moved some heavy elements' by next to nothing, and Bi's in Bi₂Se₃ by over half.", "The gradients are those of the magnetic state, whose order, uneven filling of the orbitals or slight distortion can give a site a gradient or an asymmetry that the structure's symmetry forbids. Where it makes a site's atoms differ, the largest is given. An NQR line leaves out the hyperfine field of that order, which would split it.", "The remaining notes are on the crystal's structure and ground state.", "The magnetic orders were compared without spin–orbit coupling, which is strong on Ir, and can change which is lowest.", "r²SCAN can give a metal moments that are too large, or that the real one lacks, and can choose the wrong order."], "caution": "Some of these results are doubtful; see the notes after them.", "structure": {"cell": {"a": 4.356, "c": 4.116}, "sites": [["Ni", "2c", "1/3", "2/3", 0], ["Ni", "3g", 0.3398, 0, 0.5], ["Ir", "1a", 0, 0, 0]], "relaxed_in": "r²SCAN", "starting_structure": "a calculated one from the Alexandria database"}, "values": {"sites": {"Ni1": {"Vzz_1e21_V_per_m2": -0.66, "asymmetry": 0.0, "isotope": "61Ni", "quadrupole_coupling_size_MHz": 2.59, "highest_NQR_line_MHz": 1.29}, "Ni2": {"Vzz_1e21_V_per_m2": 0.69, "asymmetry": 0.1, "isotope": "61Ni", "quadrupole_coupling_size_MHz": 2.69, "highest_NQR_line_MHz": 1.35}}}, "ground_state": {"method": "r²SCAN", "program": "our DFT code", "energy_above_hull_meV_per_atom": 27, "magnetic_order": "ferromagnetic"}, "notes_on_the_results": {"notes": ["At Ir, a coarser mesh of k-points changes the gradient by 23%.", "By Löwdin's projections, Ir's d orbitals hold 8.06 electrons, and dxy + dx²−y² − (dxz + dyz)/2 − dz² is −0.04, with z along the axis of Vzz. These counts move charge from anions to cations, so they compare only between sites with like neighbours, and to about 0.03 electron. A positive imbalance makes Vzz more positive, but uneven p orbitals, which aren't counted, often outweigh it.", "The gradient at Ni1, Ni2 and Ir is less sure than the known error says. In our repeats of gradients over 0.3 × 10²¹ V/m² that passed our other checks, our DFT code's and VASP's sizes differed by over a quarter at 17 of 48 sites of Ni and 12 of 44 of Ir, against 4% of all others.", "At Ni1 and Ni2, a coarser mesh of k-points may change the gradient by up to a quarter, or by 0.04 × 10²¹ V/m² where it is small.", "The remaining notes are on the crystal's structure and ground state.", "Another structure of this formula, one from Alexandria in space group C2/m, lies 13 meV per atom below the crystal."]}, "run_times": {"this_property": ["Our DFT code, r²SCAN single point with electric field gradients, 2 runs (6 atoms, spin-polarised, 800 eV cutoff): 93 s (3,600 k-points) and 2.9 min (7,220 k-points) on 16 vCPUs (AMD EPYC).", "Our DFT code, r²SCAN single point (6 atoms, 12×12×12 k-mesh, spin-polarised): 2.3 min on 4 vCPUs (AMD EPYC).", "Together these used 80 vCPU-minutes."]}}